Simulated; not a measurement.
{"guest": "Sb", "face": "γ-TiAl(110)", "about": "Sb in place of Al, from the face inwards. That bears on whether it gathers at the face of a growing film of TiAl, or is buried in it. The face was cut from the crystal with a = 2.81, c = 4.06 Å, with Al outermost. Its indices are those of the usual four-atom cell, whose a is √2 times that one. In r²SCAN+rVV10 a thinner clean slab has a lower magnetic state, which isn't used.", "method": "Plane-wave PAW DFT in VASP 6.6.1, with its usual datasets at 450 eV. rev-vdW-DF2 made the structures, from the proposals of the learned potential PET-MAD. RPBE, BEEF-vdW and r²SCAN+rVV10 are single points on those, with all lengths scaled to each one's own lattice. The face is an ideal one, in a small cell with no other defect, and energies are electronic unless they say otherwise. The slab is Al30Ti24, 11.2 Å thick with its lowest 18 atoms held, in a cell of 0.68 nm² by 24.7 Å. Its k-mesh is 3×3 for structures and 4×4 shifted for energies, which are extrapolated from a Gaussian smearing of 0.2 eV, and have a dipole correction. The slab's runs have no spin, and each state was tested for a magnet from one start in rev-vdW-DF2. Against rev-vdW-DF2's, lengths are +1.2% in RPBE, +0.4% in BEEF-vdW, +0.0% in r²SCAN+rVV10. The guest is counted from SbH3 less 3/2 H2, in the gas, and the atom that it replaces from solid Al, which needn't be in equilibrium with this compound.", "search": "One Al atom was replaced in each of 3 of its planes. At each site, PET-MAD relaxed 32 starts up to 1.5 Å off the site, and DFT the lowest one or two that stayed within 2.4 Å of it and left the other atoms on theirs. Any structure in which whole planes of the film had slid was set aside, even if lower, since these values are for the unfaulted film. The guest may be lower between the atoms, on top of the face, or where a neighbour has filled the site, none of which is sought here, and nor is any barrier.", "known_errors": ["Our check against measurements, mostly quoted ones, had only lone atoms in pure metals, with no halogen and only two on a lattice site. It added the interstitials' zero-point energies. For the deepest H's energy against the enthalpy of solution in the bulk, in 14 cases (H), rev-vdW-DF2 was off by a mean 0.11 eV (24% of their mean size), and by 21% in the changes between them, which met our mark. The first figure is 42% in RPBE, 52% in BEEF-vdW and 23% in r²SCAN+rVV10. For the face's state against the deepest, beside the enthalpy of segregation, in 15 cases (C, S, Si and H), rev-vdW-DF2 was off by a mean 0.29 eV (23% of their mean size), and by 56% in the changes between them, which missed our mark. The first figure is 25% in RPBE, 25% in BEEF-vdW and 30% in r²SCAN+rVV10. Those on a lattice site were off by 0.70 eV (50%) and 0.75 eV (79%), against measurements that we had marked beforehand as weak.", "In random samples, the differences between a case's states and tops moved by a mean 0.01 eV (1% of their mean size) and at most 0.10 eV, in 174 cases, with two more k-points each way in rev-vdW-DF2. Lone atoms' formation energies then moved by a mean 0.01 eV (1% of their mean size) and at most 0.14 eV, in 171 cases. The Bader charges' grid wasn't tested.", "Our DFT code, a second code with its own datasets, differed on the energies between states and tops by a mean 0.02 eV (1% of their mean size) and at most 0.14 eV, in 122 cases, and in r²SCAN+rVV10 by a mean 0.02 eV (1% of their mean size) and at most 0.15 eV, in 122 cases. It didn't repeat the formation energies.", "On lattice sites, a larger slab moved those differences in rev-vdW-DF2 by a mean 0.11 eV (13% of their mean size) and at most 0.53 eV, in 18 cases, and the formation energies by a mean 0.09 eV (5% of their mean size) and at most 0.59 eV, in 20 cases.", "Between the atoms, a larger slab moved those differences in rev-vdW-DF2 by a mean 0.08 eV (4% of their mean size) and at most 0.37 eV, in 9 cases, and the formation energies by a mean 0.05 eV (4% of their mean size) and at most 0.20 eV, in 9 cases.", "With three times the starts, on the same potential, 1 of 119 states and 1 of 15 tops were new or over 0.05 eV lower."], "sites": [{"site_under_the_outermost_atoms_Å": 0.0, "the_guest_lies": "in the site", "formation_energy_eV": {"rev-vdW-DF2": -2.31, "RPBE": -1.89, "BEEF-vdW": -2.2, "r²SCAN+rVV10": -2.39, "range": "0.50 eV, 23% of their mean size", "signs": "agree"}, "energy_over_that_at_5.5_Å_eV": {"rev-vdW-DF2": -1.12, "RPBE": -1.26, "BEEF-vdW": -1.27, "r²SCAN+rVV10": -1.21, "range": "0.15 eV, 12% of their mean size", "signs": "agree"}, "in_rev-vdW-DF2": {"move_off_the_site_Å": 0.19, "height_over_the_clean_face's_outermost_atoms_Å": 0.19, "nearest_neighbours_Å": {"Al": [2.87, 2.87, 2.93], "Ti": [2.92, 2.92, 2.92, 2.92]}, "bader_charge_e": -1.15, "largest_move_of_a_film_atom_Å": 0.07, "it_and_its_neighbours_Å": "Sb 0.00 0.00 0.19; Al 0.94 -2.71 -0.04; Al -0.94 2.71 -0.04; Ti 2.41 -0.65 -1.33; Ti -2.41 0.65 -1.33; Ti -1.51 -2.01 -1.31; Ti 1.51 2.01 -1.31; Al 0.00 0.00 -2.75"}}, {"site_under_the_outermost_atoms_Å": 2.7, "the_guest_lies": "in the site", "formation_energy_eV": {"rev-vdW-DF2": -1.17, "RPBE": -0.61, "BEEF-vdW": -0.91, "r²SCAN+rVV10": -1.13, "range": "0.56 eV, 59% of their mean size", "signs": "agree"}, "energy_over_that_at_5.5_Å_eV": {"rev-vdW-DF2": 0.02, "RPBE": 0.01, "BEEF-vdW": 0.02, "r²SCAN+rVV10": 0.05, "range": "0.04 eV, of values near zero", "signs": "too near zero to tell"}, "in_rev-vdW-DF2": {"move_off_the_site_Å": 0.03, "height_over_the_clean_face's_outermost_atoms_Å": -2.71, "nearest_neighbours_Å": {"Al": [2.83, 2.88, 2.88, 2.92], "Ti": [2.89, 2.89, 2.89, 2.89, 2.89, 2.89, 2.89, 2.89]}, "bader_charge_e": -1.52, "largest_move_of_a_film_atom_Å": 0.12, "it_and_its_neighbours_Å": "Sb 0.00 0.00 -2.71; Al 0.00 0.00 0.12; Al 0.94 -2.72 -2.73; Al -0.94 2.72 -2.73; Ti -1.48 -2.02 -1.27; Ti 1.48 2.02 -1.27; Ti 1.48 2.01 -4.15; Ti -1.48 -2.01 -4.15; Ti 2.42 -0.67 -1.27; Ti -2.41 0.67 -4.16; Ti -2.42 0.67 -1.27; Ti 2.41 -0.67 -4.16; Al 0.00 0.00 -5.62"}}, {"site_under_the_outermost_atoms_Å": 5.5, "the_guest_lies": "in the site", "formation_energy_eV": {"rev-vdW-DF2": -1.2, "RPBE": -0.62, "BEEF-vdW": -0.93, "r²SCAN+rVV10": -1.18, "range": "0.58 eV, 59% of their mean size", "signs": "agree"}, "in_rev-vdW-DF2": {"move_off_the_site_Å": 0.04, "height_over_the_clean_face's_outermost_atoms_Å": -5.5, "nearest_neighbours_Å": {"Al": [2.85, 2.88, 2.88, 2.9], "Ti": [2.87, 2.87, 2.87, 2.87, 2.88, 2.88, 2.88, 2.89]}, "bader_charge_e": -1.56, "largest_move_of_a_film_atom_Å": 0.13, "it_and_its_neighbours_Å": "Sb 0.00 0.00 -5.50; Al 0.00 0.00 -8.35; Ti -1.49 -2.01 -4.11; Ti 1.48 2.02 -4.11; Ti 2.42 -0.66 -4.11; Ti -2.42 0.67 -4.10; Al -0.94 2.72 -5.53; Al 0.94 -2.72 -5.53; Ti 1.49 2.01 -6.93; Ti -1.48 -2.02 -6.93; Ti -2.42 0.66 -6.93; Ti 2.42 -0.67 -6.93; Al 0.00 0.00 -2.61"}}], "run_times": ["rev-vdW-DF2 single points on a crystal at several volumes in VASP, 2 runs (1 to 2 atoms): 267 to 364 s each on 16 vCPUs (AMD EPYC, Intel Xeon).", "RPBE single points on a crystal at several volumes in VASP, 2 runs (1 to 2 atoms): 19 to 44 s each on 16 vCPUs (AMD EPYC).", "BEEF-vdW single points on a crystal at several volumes in VASP, 2 runs (1 to 2 atoms): 256 to 347 s each on 16 vCPUs (AMD EPYC, Intel Xeon).", "r²SCAN+rVV10 single points on a crystal at several volumes in VASP, 2 runs (1 to 2 atoms): 100 to 143 s each on 16 vCPUs (AMD EPYC).", "a search with the learned potential PET-MAD, 4 runs (54 atoms): 40 to 54 s each on 16 vCPUs (AMD EPYC, Intel Xeon).", "rev-vdW-DF2 relaxation of a slab in VASP, with the learned potential PET-MAD choosing the steps, 5 runs (54 atoms): 482 to 797 s each on 16 vCPUs (AMD EPYC, Intel Xeon).", "rev-vdW-DF2 single point on a slab in VASP, with Bader's charges by critic2, 4 runs (54 atoms): 396 to 662 s each on 16 vCPUs (AMD EPYC, Intel Xeon).", "RPBE, BEEF-vdW and r²SCAN+rVV10 single points on a slab in VASP, 4 runs (54 atoms): 2,292 to 2,888 s each on 16 vCPUs (AMD EPYC, Intel Xeon).", "rev-vdW-DF2 test for spin in VASP, 4 runs (54 atoms): 1,298 to 1,562 s each on 16 vCPUs (AMD EPYC, Intel Xeon).", "rev-vdW-DF2 relaxation of a molecule, and its single points in four functionals, in VASP, 2 runs (2 to 4 atoms): 132 to 213 s each on 16 vCPUs (AMD EPYC)."]}